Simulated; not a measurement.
{"formula": "TaPt6Zn", "space_group": "P4/mmm", "property": "relaxed structure and formation energy", "method": {"name": "r²SCAN", "program": "our DFT code", "known_error": "On alloys and other crystals with few anions or none in our tests, it missed measured formation enthalpies by 0.05 eV per atom and volumes by 1.5% on average. Its competing phases and elements may have used one too. Put on one zero, their energies agreed within 0.13 meV per atom in nine of ten, but about one magnetic run in fifty ended in another state."}, "notes": ["A learned potential took the relaxation's first steps, and DFT finished it. No distortion of lower symmetry was looked for, except any that an order of spins or orbitals brings, so the crystal may be unstable against one.", "The values with spin–orbit coupling rest on a further run, with no atom moved. All the others leave it out. In our tests on six compounds, our DFT code and VASP differed by 0.01 eV per atom on average in the coupling's effect on the formation energy.", "The hull is built from a list of measured and predicted phases of these elements, in the same method. Most of those were relaxed by a learned potential and then loosely by DFT, which in a few left the potential's cell as it was.", "In our tests the cohesive energies of 22 transition metals missed by 0.4 eV per atom on average, and a compound carries its elements' errors in proportion.", "The states at the Fermi level are averaged over about 0.1 eV.", "A label such as Pt1 counts that element's sites, in the structure's order.", "The formation energy is relative to bcc Ta, fcc Pt and hcp Zn.", "Our list of phases has no other structure of this formula, so none was compared."], "structure": {"cell": {"a": 3.951, "c": 7.786}, "sites": [["Ta", "1a", 0, 0, 0], ["Pt", "1c", 0.5, 0.5, 0], ["Pt", "1d", 0.5, 0.5, 0.5], ["Pt", "4i", 0, 0.5, 0.2473], ["Zn", "1b", 0, 0, 0.5]], "relaxed_in": "r²SCAN", "before_relaxation": {"source": "a calculated one from the Alexandria database", "space_group": "P4/mmm", "cell": {"a": 3.982, "c": 7.854}, "sites": [["Ta", "1a", 0, 0, 0], ["Pt", "1c", 0.5, 0.5, 0], ["Pt", "1d", 0.5, 0.5, 0.5], ["Pt", "4i", 0, 0.5, 0.247], ["Zn", "1b", 0, 0, 0.5]]}}, "values": {"formation_energy_eV_per_atom": -0.643, "energy_above_hull_meV_per_atom": 0, "cohesive_energy_eV_per_atom": 6.08, "band_gap_eV": 0.0, "states_at_fermi_level_per_eV_per_atom": 0.49, "unenhanced_sommerfeld_coefficient_mJ_per_K2_per_mol_of_atoms": 1.16, "density_g_per_cm3": 19.36, "volume_Å3_per_atom": 15.19, "magnetic_order": "none", "formation_energy_with_spin_orbit_eV_per_atom": -0.618, "band_gap_with_spin_orbit_eV": 0.0, "states_at_fermi_level_with_spin_orbit_per_eV_per_atom": 0.49, "dimensions_of_bonding": 3, "is_polar": false, "nearest_neighbours_Å": {"Pt–Pt": 2.76, "Ta–Pt": 2.76, "Pt–Zn": 2.79}, "neighbours": {"Ta": "12 Pt (8 at 2.76 and 4 at 2.79 Å) [cuboctahedron]", "Pt1": "8 Pt at 2.76 Å and 4 Ta at 2.79 Å [cuboctahedron]", "Pt2": "8 Pt at 2.79 Å and 4 Zn at 2.79 Å [cuboctahedron]", "Pt3": "2 Ta at 2.76 Å, 8 Pt (2 at 2.76 and 6 at 2.79 Å) and 2 Zn at 2.79 Å [cuboctahedron]", "Zn": "12 Pt at 2.79 Å [cuboctahedron]"}, "shortest_distances_of_other_pairs_Å": {"Ta–Zn": 3.89, "Ta–Ta": 3.95, "Zn–Zn": 3.95}, "lowest_mixture_of_other_formulas": [{"formula": "TaPt9Zn2", "space_group": "P4/mmm", "share_of_atoms": 0.75, "formation_energy_eV_per_atom": -0.549, "structure_is_from": "Alexandria"}, {"formula": "TaPt3", "space_group": "P2_1/m", "share_of_atoms": 0.25, "formation_energy_eV_per_atom": -0.769, "structure_is_from": "the Materials Project"}], "energy_above_that_mixture_meV_per_atom": -39}, "notes_on_the_results": {"notes": ["The relaxed crystal is itself among the listed phases, one from Alexandria.", "No lower state came from starting with parallel spins."]}, "run_times": {"relaxation_and_ground_state": ["The learned potential PET-MAD, first guess at the structure, which DFT may not use (8 atoms): 10 s on 4 vCPUs (Intel Xeon).", "Our DFT code, r²SCAN single point, 5 runs (8 atoms): from 10 s (64 k-points, spin-polarised) to 17 s (810 k-points) on 4 vCPUs, summing to 64 s.", "Our DFT code, r²SCAN relaxation (8 atoms, 294 k-points, 5 steps): 15 s on 4 vCPUs (AMD EPYC).", "Our DFT code, r²SCAN single point with band energies (8 atoms, 384 k-points, bands at 186 k-points): 18 s on 4 vCPUs (AMD EPYC).", "Our DFT code, r²SCAN single point with density of states (8 atoms, 144 k-points, 1,152-point k-mesh for the density of states): 15 s on 4 vCPUs (AMD EPYC).", "Our DFT code, r²SCAN+SOC single point with density of states (8 atoms, 144 k-points, 1,152-point k-mesh for the density of states): 17 s on 16 vCPUs (AMD EPYC).", "Together these used 13 vCPU-minutes."]}}